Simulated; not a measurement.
{"material": "amorphous Al₀.₈Si₀.₂O₁.₆ on Si₃Ge", "family": "amorphous insulators on silicon, germanium and other cubic channels", "design": {"channel": "Si3Ge", "host": "Al", "guest": "Si", "share": 0.2, "nitrogen": 0}, "what": "one periodic stack of amorphous Al₀.₈Si₀.₂O₁.₆ and Si₃Ge(001), with two interfaces", "formula": "Al44Ge24O104Si75", "method": "A stack is periodic, with two abrupt interfaces on Si₃Ge(001), and has no native oxide, interlayer, hydrogen or fixed charge. The insulator has just enough extra anions to take the electrons of the faces' cut bonds. The channel is an unstrained, ordered cell of eight atoms, and not a random alloy. The insulator was melted and quenched between the faces by the learned potential PET-MAD, with every mass set to 25 u, under restraints that keep the channel whole, its back bonds free of anions, the anions apart and the film unpolarised. Then r²SCAN relaxed it for up to about eight steps at one k-point, with the channel's inner planes held, and lined up the two sides by the potentials at their atoms. The insulator's edges are medians over 6 cells of the glass alone, which PET-MAD quenched and r²SCAN relaxed. They are from PBE0 with 1/ε∞ of exact exchange, in one snapshot of PET-MAD's zero-point and 300 K vibrations. The channel's edges are HSE06's at r²SCAN's lattice, with the valence edge raised as spin–orbit coupling raises r²SCAN's. The code is our DFT code, but for the channel's lattice and spin–orbit shift and the glass's ε∞, which are VASP's.", "check_against_measurements": {"summary": "This method failed its check, against internal photoemission from one group on 12 channels and photoemission from seven groups on silicon. Between channels, a change in the insulator's conduction edge over the channel's valence edge was 0.68 eV off (root mean square), where 0.5 was allowed and predicting no change gives 0.70. A change of insulator was 0.69 eV off for electrons, against 0.64, and 0.87 for holes, against 0.92. Without silica, both were about twice as far off as predicting no change. Against internal photoemission, the conduction edges of insulators other than silica lay 0.5 eV too low on silicon, on average, and 0.5 eV too high on germanium. Barriers for holes were 0.7 eV too high on average, and Al₂O₃'s and HfO₂'s on silicon 0.9 to 2.3 eV too high. Nine of the alloy channels weren't compared, SiGe among them. The channel's gap, which the barrier for electrons subtracts, is unchecked, as are the density, the permittivity and the bonds.", "properties": {}}, "caveats": ["The potential feels no long-range field, and it sets where the ions near the interface end up, and so the interface's dipole. Melting eight pairs again in r²SCAN moved their mean barriers by up to 0.7 eV, and the standard errors leave that out.", "A stack has a gap if r²SCAN gives it over 0.3 eV at its one k-point. The others are averaged in, and the mean is unsound if they are the majority.", "By our own rule, a cell is partly crystallised if its cations' strongest Bragg peak is over half a perfect crystal's. Glassy ones have 0.15 to 0.4 of it, and some lie between.", "The hybrid's gaps of these glasses can miss those of real films by about 2 eV either way. Silica's is 9.9 eV against a measured 8.9 (Afanas'ev and Stesmans, 2000)."], "against_photoemission": "This very pair wasn't compared. In the check's Al₂O₃ on Si, the insulator's conduction edge over the channel's valence edge is 1.37 eV below the median of 4 series of measurements (whose values span 0.6 eV), and the barrier for holes is 1.87 eV above the median of 6 series of measurements (whose values span 1.0 eV). This design may miss by another amount.", "this_stack": {"electron_barrier_ev": null, "hole_barrier_ev": null, "r2scan_gap_at_one_k_point_ev": 1.178}, "mean_of_all_stacks": {"electron_barrier_ev": null, "hole_barrier_ev": null, "percent_with_a_gap": 100.0}, "partly_crystallised": false, "strongest_bragg_peak_of_the_cations": 0.288, "mean_atom_of_the_channel_faces": {"bonds_to_insulator_anions": 2.062, "bonds_to_insulator_cations": 0.062, "bonds_along_the_face": 0.0, "share_with_under_four_bonds": 0.0}, "largest_force_left_ev_angstrom": 0.124, "quench_ps": 13.8, "structure_from_learned_potential": {"lattice_angstrom": [[10.99, 0.0, 0.0], [0.0, 10.99, 0.0], [0.0, 0.0, 32.444]], "sites_fractional": [["Si", 0.9968, 0.9819, 0.43], ["Si", 0.2712, 0.2751, 0.4177], ["Si", 0.9723, 0.4817, 0.4213], ["Si", 0.2732, 0.7746, 0.4227], ["Si", 0.4642, 0.9937, 0.4198], ["Si", 0.7746, 0.2674, 0.4338], ["Si", 0.4772, 0.4798, 0.423], ["Si", 0.7883, 0.778, 0.4282], ["Ge", 0.1194, 0.378, 0.3804], ["Si", 0.3713, 0.131, 0.3757], ["Ge", 0.1217, 0.8724, 0.3825], ["Si", 0.381, 0.6301, 0.3821], ["Ge", 0.6279, 0.3663, 0.3866], ["Si", 0.8822, 0.1266, 0.3886], ["Ge", 0.6274, 0.8779, 0.3879], ["Si", 0.8741, 0.6317, 0.3818], ["Si", 0.9974, 0.2461, 0.34], ["Ge", 0.245, 0.9988, 0.3375], ["Si", 1.0, 0.7486, 0.3387], ["Ge", 0.2513, 0.5061, 0.339], ["Si", 0.5051, 0.2524, 0.3383], ["Ge", 0.7533, 0.0048, 0.3424], ["Si", 0.506, 0.7532, 0.3404], ["Ge", 0.7466, 0.5001, 0.3406], ["Si", 0.1236, 0.1264, 0.2964], ["Si", 0.3764, 0.3736, 0.2964], ["Si", 0.1236, 0.6264, 0.2964], ["Si", 0.3764, 0.8736, 0.2964], ["Si", 0.6236, 0.1264, 0.2964], ["Si", 0.8764, 0.3736, 0.2964], ["Si", 0.6236, 0.6264, 0.2964], ["Si", 0.8764, 0.8736, 0.2964], ["Si", 0.9986, 0.0014, 0.255], ["Si", 0.2514, 0.2486, 0.255], ["Si", 0.9986, 0.5014, 0.255], ["Si", 0.2514, 0.7486, 0.255], ["Si", 0.4986, 0.0014, 0.255], ["Si", 0.7514, 0.2486, 0.255], ["Si", 0.4986, 0.5014, 0.255], ["Si", 0.7514, 0.7486, 0.255], ["Ge", 0.1236, 0.3736, 0.2126], ["Si", 0.3764, 0.1264, 0.2126], ["Ge", 0.1236, 0.8736, 0.2126], ["Si", 0.3764, 0.6264, 0.2126], ["Ge", 0.6236, 0.3736, 0.2126], ["Si", 0.8764, 0.1264, 0.2126], ["Ge", 0.6236, 0.8736, 0.2126], ["Si", 0.8764, 0.6264, 0.2126], ["Si", 0.9986, 0.2486, 0.1694], ["Ge", 0.2514, 0.0014, 0.1694], ["Si", 0.9986, 0.7486, 0.1694], ["Ge", 0.2514, 0.5014, 0.1694], ["Si", 0.4986, 0.2486, 0.1694], ["Ge", 0.7514, 0.0014, 0.1694], ["Si", 0.4986, 0.7486, 0.1694], ["Ge", 0.7514, 0.5014, 0.1694], ["Si", 0.1236, 0.1264, 0.127], ["Si", 0.3764, 0.3736, 0.127], ["Si", 0.1236, 0.6264, 0.127], ["Si", 0.3764, 0.8736, 0.127], ["Si", 0.6236, 0.1264, 0.127], ["Si", 0.8764, 0.3736, 0.127], ["Si", 0.6236, 0.6264, 0.127], ["Si", 0.8764, 0.8736, 0.127], ["Si", 0.0026, 0.9964, 0.0879], ["Si", 0.2536, 0.2471, 0.0838], ["Si", 0.0049, 0.4967, 0.0826], ["Si", 0.2572, 0.7421, 0.0844], ["Si", 0.5007, 0.9978, 0.0832], ["Si", 0.7553, 0.2449, 0.0859], ["Si", 0.4961, 0.504, 0.0865], ["Si", 0.7546, 0.7406, 0.0837], ["Ge", 0.1325, 0.37, 0.0375], ["Si", 0.3706, 0.1177, 0.0398], ["Ge", 0.1123, 0.8564, 0.0458], ["Si", 0.401, 0.6404, 0.0409], ["Ge", 0.6211, 0.3709, 0.0477], ["Si", 0.8874, 0.1225, 0.0456], ["Ge", 0.6212, 0.8603, 0.0415], ["Si", 0.8775, 0.6119, 0.0384], ["Si", 0.0142, 0.2262, 0.9982], ["Ge", 0.2067, 0.0072, 0.0022], ["Si", 0.9836, 0.7508, 0.9962], ["Ge", 0.2959, 0.4901, 0.9959], ["Si", 0.4916, 0.2581, 0.0042], ["Ge", 0.7861, 0.9706, 0.0031], ["Si", 0.5598, 0.751, 0.9787], ["Ge", 0.7247, 0.4968, 0.9958], ["Al", 0.7926, 0.5103, 0.8514], ["O", 0.8366, 0.4806, 0.7346], ["O", 0.2745, 0.8153, 0.8098], ["O", 0.6023, 0.4498, 0.7567], ["Al", 0.4576, 0.2426, 0.643], ["O", 0.8402, 0.5725, 0.5308], ["O", 0.4457, 0.444, 0.5534], ["O", 0.5062, 0.9032, 0.5104], ["Al", 0.3514, 0.3843, 0.5889], ["Si", 0.2279, 0.7158, 0.5166], ["O", 0.6127, 0.7304, 0.7369], ["O", 0.2551, 0.7518, 0.8993], ["O", 0.7513, 0.7115, 0.4719], ["O", 0.258, 0.9482, 0.6881], ["O", 0.1719, 0.3683, 0.8297], ["Al", 0.7308, 0.3207, 0.6292], ["Al", 0.2827, 0.5887, 0.7348], ["Al", 0.2286, 0.9766, 0.8255], ["Al", 0.5538, 0.31, 0.7814], ["Al", 0.4039, 0.0013, 0.6955], ["O", 0.4846, 0.0804, 0.4603], ["Al", 0.0765, 0.1037, 0.7688], ["Al", 0.5535, 0.6019, 0.7581], ["O", 0.7425, 0.2332, 0.4809], ["O", 0.9438, 0.2943, 0.9616], ["O", 0.385, 0.969, 0.9075], ["Al", 0.7133, 0.176, 0.531], ["O", 0.3645, 0.5878, 0.8602], ["Al", 0.4689, 0.5533, 0.6656], ["O", 0.2587, 0.5777, 0.7886], ["O", 0.7411, 0.6517, 0.8618], ["Al", 0.7505, 0.1096, 0.7431], ["O", 0.074, 0.0229, 0.4708], ["O", 0.8498, 0.6718, 0.6755], ["O", 0.778, 0.8088, 0.5479], ["Si", 0.9911, 0.2225, 0.6517], ["Al", 0.4795, 0.5521, 0.5182], ["O", 0.326, 0.0666, 0.5239], ["Si", 0.2517, 0.9012, 0.9106], ["Al", 0.5073, 0.7868, 0.6405], ["O", 0.851, 0.2596, 0.6578], ["O", 0.7807, 0.058, 0.9583], ["O", 0.7953, 0.4825, 0.6123], ["Al", 0.7427, 0.5752, 0.6535], ["O", 0.9854, 0.3995, 0.5448], ["Al", 0.6457, 0.2589, 0.8599], ["O", 0.4385, 0.7203, 0.9522], ["O", 0.086, 0.3147, 0.6719], ["O", 0.8985, 0.4543, 0.8869], ["O", 0.37, 0.3795, 0.4297], ["O", 0.3735, 0.6781, 0.5269], ["O", 0.8925, 0.8592, 0.9833], ["O", 0.8071, 0.0531, 0.5423], ["O", 0.1691, 0.1869, 0.7372], ["O", 0.922, 0.5054, 0.8128], ["Al", 0.1191, 0.8716, 0.5836], ["Al", 0.536, 0.9027, 0.9072], ["Al", 0.6629, 0.0355, 0.6491], ["O", 0.6029, 0.6582, 0.534], ["O", 0.4364, 0.3951, 0.812], ["O", 0.6364, 0.0095, 0.7613], ["Si", 0.9453, 0.5278, 0.7623], ["O", 0.4044, 0.965, 0.7491], ["Al", 0.1397, 0.4085, 0.709], ["O", 0.967, 0.9058, 0.5813], ["Al", 0.1291, 0.9521, 0.6576], ["O", 0.1688, 0.9545, 0.8745], ["O", 0.013, 0.2344, 0.6023], ["O", 0.7435, 0.3004, 0.5694], ["Al", 0.4918, 0.7857, 0.5437], ["O", 0.2772, 0.1996, 0.8811], ["O", 0.1471, 0.7971, 0.6325], ["O", 0.969, 0.6699, 0.7478], ["O", 0.2502, 0.7425, 0.7229], ["O", 0.2106, 0.9139, 0.9573], ["Al", 0.3958, 0.6192, 0.9138], ["O", 0.0623, 0.4472, 0.753], ["O", 0.6131, 0.8646, 0.9517], ["Al", 0.3168, 0.2281, 0.7301], ["O", 0.7643, 0.2251, 0.8952], ["Al", 0.7142, 0.3944, 0.7232], ["O", 0.8244, 0.8587, 0.7312], ["O", 0.2642, 0.545, 0.9419], ["O", 0.5559, 0.6236, 0.8133], ["O", 0.2036, 0.8414, 0.5403], ["O", 0.391, 0.1645, 0.6846], ["O", 0.2846, 0.3882, 0.7393], ["O", 0.5833, 0.0523, 0.8931], ["Al", 0.6734, 0.129, 0.9308], ["O", 0.1168, 0.5912, 0.8673], ["O", 0.1133, 0.1275, 0.9814], ["O", 0.195, 0.5517, 0.6883], ["O", 0.6713, 0.4296, 0.672], ["O", 0.7447, 0.9552, 0.6131], ["O", 0.365, 0.8885, 0.433], ["O", 0.6115, 0.1958, 0.638], ["Si", 0.745, 0.6926, 0.5209], ["Al", 0.1841, 0.1133, 0.4939], ["Al", 0.9102, 0.9917, 0.703], ["O", 0.364, 0.2188, 0.5986], ["Si", 0.8259, 0.9361, 0.5713], ["O", 0.0132, 0.0765, 0.6669], ["O", 0.437, 0.5691, 0.7199], ["O", 0.5682, 0.2092, 0.9637], ["Al", 0.5024, 0.4991, 0.8491], ["O", 0.4267, 0.4079, 0.6405], ["O", 0.5599, 0.1331, 0.5355], ["Si", 0.0879, 0.3093, 0.5684], ["O", 0.0222, 0.5379, 0.4637], ["O", 0.1954, 0.3958, 0.5833], ["Al", 0.5451, 0.3722, 0.9342], ["O", 0.5163, 0.5263, 0.4681], ["O", 0.8895, 0.8814, 0.4416], ["O", 0.6924, 0.253, 0.7449], ["O", 0.0465, 0.6854, 0.9566], ["O", 0.4429, 0.2055, 0.7609], ["Al", 0.0366, 0.4535, 0.8542], ["O", 0.0373, 0.2882, 0.8797], ["O", 0.5377, 0.7841, 0.8724], ["O", 0.1248, 0.1332, 0.8213], ["O", 0.598, 0.6477, 0.6486], ["O", 0.4227, 0.374, 0.9765], ["O", 0.3865, 0.0467, 0.8284], ["Al", 0.1475, 0.6411, 0.9197], ["O", 0.2226, 0.2241, 0.4607], ["Al", 0.4934, 0.0662, 0.7864], ["O", 0.6929, 0.8305, 0.8115], ["O", 0.4868, 0.8353, 0.5922], ["O", 0.5289, 0.9407, 0.666], ["O", 0.6641, 0.4134, 0.8432], ["O", 0.6445, 0.6322, 0.9816], ["Al", 0.0069, 0.5427, 0.5153], ["O", 0.8713, 0.3807, 0.4355], ["Al", 0.2675, 0.1115, 0.5741], ["O", 0.1495, 0.1937, 0.5425], ["Al", 0.8297, 0.4348, 0.5628], ["Al", 0.2272, 0.7062, 0.6683], ["O", 0.1292, 0.6205, 0.5343], ["O", 0.1879, 0.0095, 0.6056], ["O", 0.9191, 0.0866, 0.75], ["Al", 0.2513, 0.6737, 0.8362], ["O", 0.513, 0.2684, 0.8906], ["O", 0.3782, 0.6856, 0.6507], ["Si", 0.6354, 0.7301, 0.8407], ["Si", 0.1586, 0.2347, 0.8562], ["Al", 0.422, 0.1203, 0.8792], ["O", 0.2219, 0.7255, 0.4669], ["O", 0.6996, 0.41, 0.9498], ["Si", 0.4752, 0.0453, 0.509], ["Al", 0.2858, 0.4206, 0.7959], ["O", 0.5962, 0.186, 0.8156], ["O", 0.1506, 0.9632, 0.774], ["Si", 0.912, 0.7527, 0.7107], ["O", 0.5107, 0.5048, 0.9053], ["Al", 0.6837, 0.8522, 0.7594], ["Al", 0.2679, 0.8704, 0.7545], ["O", 0.0066, 0.8615, 0.6922], ["O", 0.7628, 0.0524, 0.6914], ["Al", 0.8964, 0.3093, 0.9117]]}, "structure_after_r2scan": {"lattice_angstrom": [[10.99, 0.0, 0.0], [0.0, 10.99, 0.0], [0.0, 0.0, 32.444]], "sites_fractional": [["Si", 0.9968, 0.9836, 0.4289], ["Si", 0.2729, 0.278, 0.4167], ["Si", 0.9732, 0.4843, 0.4208], ["Si", 0.277, 0.7766, 0.4216], ["Si", 0.4659, 0.9955, 0.4189], ["Si", 0.7765, 0.271, 0.4324], ["Si", 0.4771, 0.4815, 0.4225], ["Si", 0.7891, 0.7812, 0.4269], ["Ge", 0.1195, 0.3798, 0.3802], ["Si", 0.3726, 0.1332, 0.3754], ["Ge", 0.1231, 0.8727, 0.3824], ["Si", 0.3828, 0.6318, 0.3818], ["Ge", 0.6277, 0.3679, 0.3866], ["Si", 0.8839, 0.1294, 0.3887], ["Ge", 0.6282, 0.8799, 0.3877], ["Si", 0.8752, 0.6334, 0.3817], ["Si", 0.9982, 0.2474, 0.3395], ["Ge", 0.2466, 0.9999, 0.3372], ["Si", 0.0007, 0.7495, 0.3382], ["Ge", 0.2526, 0.5072, 0.3386], ["Si", 0.5062, 0.2534, 0.3378], ["Ge", 0.7554, 0.0065, 0.342], ["Si", 0.5071, 0.7543, 0.3399], ["Ge", 0.7479, 0.5009, 0.3403], ["Si", 0.1236, 0.1264, 0.2964], ["Si", 0.3764, 0.3736, 0.2964], ["Si", 0.1236, 0.6264, 0.2964], ["Si", 0.3764, 0.8736, 0.2964], ["Si", 0.6236, 0.1264, 0.2964], ["Si", 0.8764, 0.3736, 0.2964], ["Si", 0.6236, 0.6264, 0.2964], ["Si", 0.8764, 0.8736, 0.2964], ["Si", 0.9986, 0.0014, 0.255], ["Si", 0.2514, 0.2486, 0.255], ["Si", 0.9986, 0.5014, 0.255], ["Si", 0.2514, 0.7486, 0.255], ["Si", 0.4986, 0.0014, 0.255], ["Si", 0.7514, 0.2486, 0.255], ["Si", 0.4986, 0.5014, 0.255], ["Si", 0.7514, 0.7486, 0.255], ["Ge", 0.1236, 0.3736, 0.2126], ["Si", 0.3764, 0.1264, 0.2126], ["Ge", 0.1236, 0.8736, 0.2126], ["Si", 0.3764, 0.6264, 0.2126], ["Ge", 0.6236, 0.3736, 0.2126], ["Si", 0.8764, 0.1264, 0.2126], ["Ge", 0.6236, 0.8736, 0.2126], ["Si", 0.8764, 0.6264, 0.2126], ["Si", 0.9986, 0.2486, 0.1694], ["Ge", 0.2514, 0.0014, 0.1694], ["Si", 0.9986, 0.7486, 0.1694], ["Ge", 0.2514, 0.5014, 0.1694], ["Si", 0.4986, 0.2486, 0.1694], ["Ge", 0.7514, 0.0014, 0.1694], ["Si", 0.4986, 0.7486, 0.1694], ["Ge", 0.7514, 0.5014, 0.1694], ["Si", 0.1236, 0.1264, 0.127], ["Si", 0.3764, 0.3736, 0.127], ["Si", 0.1236, 0.6264, 0.127], ["Si", 0.3764, 0.8736, 0.127], ["Si", 0.6236, 0.1264, 0.127], ["Si", 0.8764, 0.3736, 0.127], ["Si", 0.6236, 0.6264, 0.127], ["Si", 0.8764, 0.8736, 0.127], ["Si", 0.0021, 0.9974, 0.0882], ["Si", 0.2509, 0.2497, 0.084], ["Si", 0.0038, 0.4977, 0.0832], ["Si", 0.257, 0.7419, 0.0844], ["Si", 0.4997, 0.998, 0.0829], ["Si", 0.7546, 0.2467, 0.0863], ["Si", 0.4935, 0.5066, 0.0863], ["Si", 0.7503, 0.7444, 0.0838], ["Ge", 0.1303, 0.3734, 0.0374], ["Si", 0.3682, 0.1199, 0.0401], ["Ge", 0.1139, 0.8594, 0.046], ["Si", 0.403, 0.6471, 0.0394], ["Ge", 0.6197, 0.3727, 0.0478], ["Si", 0.8892, 0.1276, 0.0466], ["Ge", 0.6243, 0.869, 0.0395], ["Si", 0.8768, 0.6176, 0.0402], ["Si", 0.0115, 0.232, 0.999], ["Ge", 0.2026, 0.0135, 0.0029], ["Si", 0.9816, 0.7555, 0.9981], ["Ge", 0.2968, 0.4938, 0.9998], ["Si", 0.4893, 0.2605, 0.0052], ["Ge", 0.7917, 0.9791, 0.0043], ["Si", 0.5654, 0.7626, 0.9773], ["Ge", 0.7202, 0.5092, 0.9989], ["Al", 0.7897, 0.5117, 0.8508], ["O", 0.8113, 0.5059, 0.7431], ["O", 0.2756, 0.8179, 0.8157], ["O", 0.5856, 0.4482, 0.7532], ["Al", 0.4566, 0.246, 0.6429], ["O", 0.842, 0.5765, 0.53], ["O", 0.4507, 0.4495, 0.5542], ["O", 0.5058, 0.9063, 0.5112], ["Al", 0.3533, 0.3898, 0.5886], ["Si", 0.2316, 0.7181, 0.5154], ["O", 0.5947, 0.739, 0.7351], ["O", 0.2425, 0.7556, 0.8996], ["O", 0.7524, 0.7166, 0.4714], ["O", 0.2671, 0.9297, 0.677], ["O", 0.1719, 0.371, 0.8271], ["Al", 0.7345, 0.3238, 0.6286], ["Al", 0.2744, 0.6042, 0.7358], ["Al", 0.2204, 0.9873, 0.8288], ["Al", 0.5484, 0.3147, 0.7819], ["Al", 0.4009, 0.9991, 0.694], ["O", 0.4893, 0.0816, 0.4596], ["Al", 0.0761, 0.0992, 0.7693], ["Al", 0.5475, 0.6045, 0.7566], ["O", 0.7421, 0.2348, 0.4796], ["O", 0.9369, 0.3051, 0.9643], ["O", 0.3768, 0.9677, 0.9059], ["Al", 0.7125, 0.1791, 0.5294], ["O", 0.3689, 0.5961, 0.8622], ["Al", 0.4571, 0.5617, 0.6664], ["O", 0.253, 0.5831, 0.7895], ["O", 0.7307, 0.6486, 0.8636], ["Al", 0.7511, 0.1117, 0.7441], ["O", 0.0725, 0.0233, 0.4705], ["O", 0.853, 0.6691, 0.6743], ["O", 0.7781, 0.8108, 0.5483], ["Si", 0.9971, 0.2277, 0.6503], ["Al", 0.4824, 0.5545, 0.5176], ["O", 0.3272, 0.0712, 0.5223], ["Si", 0.2422, 0.9041, 0.9113], ["Al", 0.5147, 0.7896, 0.6418], ["O", 0.8575, 0.2636, 0.6561], ["O", 0.7808, 0.0685, 0.96], ["O", 0.793, 0.4848, 0.6106], ["Al", 0.7424, 0.5739, 0.653], ["O", 0.9864, 0.4046, 0.5441], ["Al", 0.6364, 0.2598, 0.8604], ["O", 0.4505, 0.7399, 0.9444], ["O", 0.093, 0.3175, 0.6717], ["O", 0.8867, 0.4552, 0.8887], ["O", 0.3688, 0.3832, 0.4308], ["O", 0.376, 0.6803, 0.5273], ["O", 0.8909, 0.8626, 0.9836], ["O", 0.8039, 0.055, 0.5414], ["O", 0.1731, 0.1644, 0.7348], ["O", 0.9242, 0.5125, 0.8148], ["Al", 0.1184, 0.8751, 0.5804], ["Al", 0.5269, 0.8982, 0.9067], ["Al", 0.6643, 0.0411, 0.6488], ["O", 0.6055, 0.6603, 0.5332], ["O", 0.4324, 0.4009, 0.812], ["O", 0.6351, 0.0107, 0.7622], ["Si", 0.9381, 0.5376, 0.764], ["O", 0.3976, 0.9698, 0.7482], ["Al", 0.1352, 0.4264, 0.7064], ["O", 0.9671, 0.9122, 0.5797], ["Al", 0.1272, 0.9602, 0.6524], ["O", 0.1571, 0.9618, 0.8767], ["O", 0.0212, 0.2386, 0.6012], ["O", 0.7465, 0.3013, 0.5684], ["Al", 0.4955, 0.7871, 0.5437], ["O", 0.2744, 0.1998, 0.8804], ["O", 0.1396, 0.8037, 0.6294], ["O", 0.9684, 0.6777, 0.7479], ["O", 0.2518, 0.7583, 0.7269], ["O", 0.2082, 0.9165, 0.9586], ["Al", 0.3982, 0.6155, 0.9162], ["O", 0.0418, 0.4483, 0.7481], ["O", 0.6204, 0.8756, 0.9494], ["Al", 0.3115, 0.2287, 0.7287], ["O", 0.7462, 0.2329, 0.8988], ["Al", 0.7124, 0.3994, 0.7253], ["O", 0.8179, 0.8596, 0.7262], ["O", 0.2684, 0.5529, 0.9451], ["O", 0.5563, 0.6245, 0.8116], ["O", 0.2073, 0.8454, 0.5382], ["O", 0.3867, 0.1626, 0.683], ["O", 0.2717, 0.3862, 0.7386], ["O", 0.5727, 0.0541, 0.8936], ["Al", 0.6656, 0.122, 0.9317], ["O", 0.1167, 0.5858, 0.8708], ["O", 0.1073, 0.1306, 0.9814], ["O", 0.1902, 0.5712, 0.69], ["O", 0.6844, 0.4275, 0.6728], ["O", 0.7497, 0.9608, 0.6136], ["O", 0.3661, 0.892, 0.4335], ["O", 0.6118, 0.2006, 0.6381], ["Si", 0.7468, 0.6963, 0.52], ["Al", 0.1836, 0.1143, 0.4921], ["Al", 0.909, 0.9952, 0.7013], ["O", 0.3643, 0.2243, 0.598], ["Si", 0.8253, 0.9398, 0.5705], ["O", 0.015, 0.0806, 0.665], ["O", 0.4256, 0.5738, 0.7204], ["O", 0.5652, 0.2143, 0.9637], ["Al", 0.5021, 0.5033, 0.8493], ["O", 0.424, 0.413, 0.6413], ["O", 0.5593, 0.1366, 0.5353], ["Si", 0.091, 0.315, 0.5665], ["O", 0.0271, 0.5397, 0.4632], ["O", 0.1979, 0.4017, 0.5817], ["Al", 0.5409, 0.3686, 0.9346], ["O", 0.5184, 0.5281, 0.4677], ["O", 0.8898, 0.8836, 0.4414], ["O", 0.701, 0.2582, 0.7483], ["O", 0.0442, 0.6855, 0.9593], ["O", 0.4417, 0.2104, 0.7589], ["Al", 0.032, 0.4494, 0.8585], ["O", 0.0437, 0.2986, 0.8801], ["O", 0.5452, 0.8068, 0.8642], ["O", 0.1222, 0.1375, 0.8211], ["O", 0.5956, 0.644, 0.6503], ["O", 0.4225, 0.3778, 0.9779], ["O", 0.3805, 0.0513, 0.8273], ["Al", 0.1457, 0.6416, 0.9225], ["O", 0.223, 0.224, 0.4592], ["Al", 0.4889, 0.0717, 0.7859], ["O", 0.7164, 0.8118, 0.8056], ["O", 0.5025, 0.8322, 0.5927], ["O", 0.5333, 0.9448, 0.6663], ["O", 0.6599, 0.4135, 0.8418], ["O", 0.6427, 0.6365, 0.9775], ["Al", 0.0087, 0.5473, 0.5143], ["O", 0.8722, 0.3851, 0.4369], ["Al", 0.2692, 0.119, 0.5717], ["O", 0.152, 0.2009, 0.5402], ["Al", 0.8293, 0.4374, 0.5612], ["Al", 0.2348, 0.7502, 0.6705], ["O", 0.1306, 0.6257, 0.5338], ["O", 0.1859, 0.0168, 0.6017], ["O", 0.9194, 0.0832, 0.7496], ["Al", 0.2469, 0.6756, 0.8408], ["O", 0.5025, 0.2723, 0.89], ["O", 0.3791, 0.7009, 0.6527], ["Si", 0.6405, 0.7326, 0.8374], ["Si", 0.1572, 0.2425, 0.8557], ["Al", 0.4168, 0.1211, 0.879], ["O", 0.2274, 0.7242, 0.4659], ["O", 0.7057, 0.4136, 0.9506], ["Si", 0.4763, 0.0484, 0.508], ["Al", 0.2831, 0.4253, 0.7943], ["O", 0.588, 0.1883, 0.8157], ["O", 0.1486, 0.9592, 0.7779], ["Si", 0.9128, 0.755, 0.709], ["O", 0.513, 0.5033, 0.9063], ["Al", 0.6812, 0.8529, 0.7563], ["Al", 0.2732, 0.8701, 0.7634], ["O", 0.0072, 0.8656, 0.6914], ["O", 0.7621, 0.0608, 0.6916], ["Al", 0.8381, 0.3443, 0.9256]]}, "definitions": "The barrier for holes is the channel's valence edge less the insulator's, and that for electrons is the insulator's conduction edge less the channel's. By our own rule, the glass's valence edge passes over one filled level for every 20 anions, which in oxides usually puts it 0.2 to 0.7 eV under the highest, and with nitrogen can put it further. Its conduction edge passes over up to as many empty levels that are spread over fewer than ten atoms.", "notes_on_the_results": {"why_null": "On silicon, melts by this potential put the conduction edges of Al₂O₃, AlN and ZrO₂ 0.9 to 1.7 eV below those from internal photoemission. Si₃Ge wasn't compared, but its faces are mostly silicon, so its barriers are left null too where the cations are mostly Al or mostly Zr."}, "run_times": ["r²SCAN and HSE06 on the channel's crystal in our DFT code (8 atoms): 120 s on 16 vCPUs (Intel Xeon).", "melt, quench and vibrations of the glass with PET-MAD, 6 runs (117 atoms): 1,820 to 1,961 s each on 4 vCPUs (AMD EPYC).", "r²SCAN relaxation of the glass in our DFT code, 6 runs (117 atoms): 81 to 266 s each on 16 vCPUs (AMD EPYC).", "levels of the glass in our DFT code, once with HSE06 and twice with dielectric-dependent PBE0, 6 runs (117 atoms): 115 to 319 s each on 16 vCPUs (AMD EPYC).", "melt and quench of the insulator on the channel with PET-MAD, 10 runs (247 atoms): 1,087 to 2,044 s each on 16 vCPUs (AMD EPYC, Intel Xeon).", "r²SCAN relaxation of the stack in our DFT code, 10 runs (247 atoms): 104 to 274 s each on 16 vCPUs (AMD EPYC, Intel Xeon)."]}